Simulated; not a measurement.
{"property": "core-level binding energies and their shifts (XPS)", "surface": "bare Cu(111)", "species": "What this step leaves on the surface.", "step": "Dissociative adsorption, on bare Cu(111): HfCl₄ dissociates at its bond to Cl", "equation": "HfCl₄ → HfCl₃* + Cl*", "notation": "A star marks what is bound to the surface.", "molecules": ["HfCl₄, hafnium tetrachloride"], "structure_from": "r²SCAN+rVV10 in our DFT code relaxed it, after a search with a learned potential. In that functional the step's energy is -1.23 eV, where a negative one is downhill. That doesn't show that the step occurs, and the product may have lower forms.", "series": ["Core levels after a step on several surfaces: HfCl₄ dissociates at its bond to Cl, changing the surface", "Core levels after a step on bare Cu(111): MCl₄ dissociates at its bond to Cl, changing the central atom M", "Core levels after a step on bare Cu(111): HfL₄ dissociates at its bond to L, changing the ligand L"], "slab": "The slab was cut from the bulk crystal, with 4 atomic layers. The lowest 2 are held at the bulk's places. Here its cell has 64 Cu, Hf and 4 Cl in all, on 0.88 nm², which makes 1.14 of the added species per nm².", "definition": "A binding energy is the energy that takes one electron out of that atom's core shell, with the other electrons relaxed and the nuclei held, as in the main line of an X-ray photoelectron spectrum (XPS). It counts from the Fermi level. For a shift from a gas, the clean face's work function is added. A shift is this line less the other, so that a positive one is a higher binding energy. Its initial-state part is the change in the depth of the shell's Kohn–Sham level without a hole, and its final-state part is the rest, which is negative where the hole is better screened. Satellites, multiplets and vibrations are left out.", "method": "Plane-wave PAW DFT in VASP 6.6.1, in r²SCAN, RPBE and PBEsol, all on that one structure, with a cutoff of 450 eV, real-space projectors, Gaussian smearing of 0.15 eV, a shifted 4×4 mesh, and the Coulomb kernel cut off across the vacuum. The PAW files are Cu, Hf_sv_GW and Cl_GW. Each energy is the difference of two self-consistent total energies, with and without the hole (ΔSCF). The hole is spherical and has no spin, and the rest of the core is frozen. The runs have no spin. The electron goes to the Fermi level. Our own classical correction, for a charge and its mirror image with the calculated dipole, takes out the repulsion of the hole's periodic images. Charges are Bader's, from critic2, and count the hole's own. They're only a rough guide to a shift, since a hole makes its atom's basin swell, and the border between two atoms of one element moves easily. So a species' gain of Bader electrons overstates what the hole draws from the slab, most of all where its atom is bonded to the surface. A bond here is a distance within about 0.4 Å of the sum of two covalent radii.", "scale": "The calculation gives only differences, so each functional is made to match one measured line of each element, which no shift depends on: Hf 4f7/2 at 14.2 eV from the Fermi level in hafnium (as given by the X-Ray Data Booklet); Cl 2p3/2 at 207.39 eV in HCl gas (as given by Beach, 1985); Cu 2p3/2 at 932.7 eV from the Fermi level in copper (as given by the X-Ray Data Booklet).", "known_errors": "Our lab check was on faces of metals, clean and with atoms or small molecules. r²SCAN missed 19 measured shifts of the substrate's own top atoms by 0.07 eV on average, or 20% of their mean size (RPBE by 0.06 eV and PBEsol by 0.06 eV), and by 0.1 at most, and had the right sign in 15 of the 15 of 0.2 eV or more. It missed 34 binding energies by 0.20 eV on average, or 0.05% (RPBE by 0.26 eV and PBEsol by 0.27 eV), and by 0.7 at most. In a change of those from one species or surface to another it missed by 0.29 eV, or 23% of the changes' mean size. That met our own marks. It had no case like this one, with such a species on this sort of substrate, so these values' errors may be larger. A transition metal's own line in a compound is less sure: r²SCAN missed 6 measured shifts of Ti, Cr, Fe and Co between gases by 0.45 eV on average, or 18% (HSE06 by 0.30 eV). The scale of Hf is set in a metallic crystal, and carries over to other materials less well. On such scales r²SCAN's binding energies of gases were off from measurements by -0.1 to +0.1 eV for Sn, -1.2 to -0.3 eV for Ti, -1.1 to -0.3 eV for Cr, +0.3 to +0.4 eV for Fe and +0.2 to +0.9 eV for Co (at most 0.3%), and no other element was tested. A distance between such a line and another element's has that error too, and shifts between like compounds should be surer. On the molecules by which we chose the PAW files, r²SCAN's shifts differed on average from those of all-electron PySCF, whose whole core relaxes, by 0.04 eV for Hf (2%; 3 molecules; 0.25 eV in the final-state part alone), 0.09 eV for Cl (3%; 7 molecules; 0.03 eV in the final-state part alone) and 0.09 eV for Cu (16%; 3 molecules; 0.10 eV in the final-state part alone). In tests on Al, Cu or Ru, a line moved by 0.02 eV on average and 0.07 at most with the holes twice as far apart, at the same coverage (6 holes, in PBEsol); by 0.01 eV on average and 0.02 at most with a finer k-mesh (6 holes, in PBEsol); by 0.04 eV on average and 0.14 at most with a cutoff of 600 eV and exact projectors (6 holes, in r²SCAN). At the top of a tall species the holes' distance moved one by 0.11 eV. No thicker slab of a metal was tested. No shift of a surface species from a free molecule was checked against measurements, and such a one also has the error of the face's vacuum level. The lines are for this coverage, and include the field of the species in the other cells. In three PBEsol tests outside metals, a quarter of the coverage moved a line by 0.14 to 0.37 eV, or 14 to 27% of the species' change to the vacuum level. A line also depends on its structure: bonds 0.02 Å shorter moved one molecule's Hf 4f by 0.22 eV.", "substrate": {"about": "Its own lines are of a hole in a supercell of 64 atoms of the bulk crystal, at the slab's calculated lattice. The scales' crystals have lattices of their own, so even a pure metal's line can differ a little from the one that sets its scale.", "binding_energy_eV": {"Cu 2p3/2": {"r²SCAN": 932.8, "RPBE": 932.81, "PBEsol": 932.81}}, "clean_face's_work_function_eV": {"r²SCAN": 4.85, "RPBE": 4.61, "PBEsol": 4.92}, "work_function_with_the_species_in_r²SCAN_eV": 5.09}, "lines": [{"line": "Hf 4f7/2", "atom": "Hf1", "which_is": "Hf in Cl3Hf, bonded to 3 Cl, and to Cu of the surface", "atoms_like_it_with_itself": 1, "bond_lengths_ang": {"Cl": [2.33, 2.33, 2.33], "surface Cu": [2.48]}, "height_over_the_clean_face's_outermost_heavy_atom_ang": 2.3, "binding_energy_eV": {"r²SCAN": 16.09, "RPBE": 15.96, "PBEsol": 15.88}, "shifts": [{"from": "free HfCl4's Hf bonded to 4 Cl", "eV": {"r²SCAN": -3.33, "RPBE": -3.35, "PBEsol": -3.09}, "initial-state_part_in_r²SCAN_eV": -0.38, "final-state_part_in_r²SCAN_eV": -2.95}], "in_r²SCAN": {"bader_charge_without_and_with_the_hole_e": [2.09, 1.74], "species'_gain_of_bader_electrons_with_the_hole": 1.13, "correction_for_the_hole's_images_already_included_eV": 0.0}}, {"line": "Cl 2p3/2", "atom": "Cl2", "which_is": "Cl, bonded to 3 Cu of the surface", "atoms_like_it_with_itself": 1, "bond_lengths_ang": {"surface Cu": [2.35, 2.36, 2.36]}, "height_over_the_clean_face's_outermost_heavy_atom_ang": 1.9, "binding_energy_eV": {"r²SCAN": 198.31, "RPBE": 198.37, "PBEsol": 198.39}, "shifts": [{"from": "free HfCl4's Cl bonded to Hf", "eV": {"r²SCAN": -2.97, "RPBE": -3.04, "PBEsol": -2.83}, "initial-state_part_in_r²SCAN_eV": 0.0, "final-state_part_in_r²SCAN_eV": -2.97}], "in_r²SCAN": {"bader_charge_without_and_with_the_hole_e": [-0.53, -0.02], "species'_gain_of_bader_electrons_with_the_hole": 0.56, "correction_for_the_hole's_images_already_included_eV": -0.01}}, {"line": "Cl 2p3/2", "atom": "Cl3", "which_is": "Cl in Cl3Hf, bonded to Hf", "atoms_like_it_with_itself": 3, "bond_lengths_ang": {"Hf": [2.33]}, "height_over_the_clean_face's_outermost_heavy_atom_ang": 3.1, "binding_energy_eV": {"r²SCAN": 198.88, "RPBE": 198.92, "PBEsol": 198.89}, "shifts": [{"from": "free HfCl4's Cl bonded to Hf", "eV": {"r²SCAN": -2.39, "RPBE": -2.5, "PBEsol": -2.33}, "initial-state_part_in_r²SCAN_eV": -0.14, "final-state_part_in_r²SCAN_eV": -2.25}], "in_r²SCAN": {"bader_charge_without_and_with_the_hole_e": [-0.6, 0.02], "species'_gain_of_bader_electrons_with_the_hole": 0.64, "correction_for_the_hole's_images_already_included_eV": -0.06}}, {"line": "Cu 2p3/2", "atom": "Cu4", "which_is": "surface Cu bonded to 9 Cu, and to Hf of the species", "atoms_like_it_with_itself": 1, "bond_lengths_ang": {"Cu": "2.43 to 2.50", "species Hf": [2.48]}, "height_over_the_clean_face's_outermost_heavy_atom_ang": -0.1, "binding_energy_eV": {"r²SCAN": 933.26, "RPBE": 933.26, "PBEsol": 933.26}, "shifts": [{"from": "the substrate's own line", "eV": {"r²SCAN": 0.46, "RPBE": 0.45, "PBEsol": 0.44}, "initial-state_part_in_r²SCAN_eV": 0.77, "final-state_part_in_r²SCAN_eV": -0.31}], "in_r²SCAN": {"bader_charge_without_and_with_the_hole_e": [-0.42, 0.03], "correction_for_the_hole's_images_already_included_eV": 0.0}}, {"line": "Cu 2p3/2", "atom": "Cu5", "which_is": "surface Cu bonded to 9 Cu, and to Cl of the species", "atoms_like_it_with_itself": 3, "bond_lengths_ang": {"Cu": "2.48 to 2.61", "species Cl": [2.36]}, "height_over_the_clean_face's_outermost_heavy_atom_ang": 0.1, "binding_energy_eV": {"r²SCAN": 932.55, "RPBE": 932.55, "PBEsol": 932.56}, "shifts": [{"from": "the substrate's own line", "eV": {"r²SCAN": -0.25, "RPBE": -0.26, "PBEsol": -0.25}, "initial-state_part_in_r²SCAN_eV": -0.36, "final-state_part_in_r²SCAN_eV": 0.11}], "in_r²SCAN": {"bader_charge_without_and_with_the_hole_e": [0.14, 0.64], "correction_for_the_hole's_images_already_included_eV": 0.0}}], "agreement_of_the_functionals": {"shifts_whose_sign_they_agree_on": 5, "shifts_whose_sign_they_disagree_on": 0, "their_mean_span": "0.13 eV, or 7% of the shifts' mean size"}, "clean_face's_top_atoms'_binding_energies_in_r²SCAN_eV": ["Cu bonded to 9 Cu, 0.0 Å deep: 932.48", "Cu bonded to 12 Cu, 2.0 Å deep: 932.77"], "structure": {"about": "In Å, with z along the outward normal. The atoms with lines are numbered, and the rest of the species and the slab's nearest atoms follow.", "cell_ang": [[10.07, 0.0, 0.0], [-5.035, 8.721, 0.0], [0.0, 0.0, 20.0]], "atoms": ["Hf1 0.00 0.00 0.00", "Cl2 5.02 -2.92 -0.47", "Cl3 -1.16 -1.86 0.77", "Cu4 -0.01 -0.02 -2.48", "Cu5 5.03 -4.43 -2.28", "Cl 2.19 -0.09 0.77", "Cl -1.02 1.93 0.80", "Cu 3.72 -2.18 -2.28", "Cu 6.33 -2.17 -2.28", "Cu -1.28 0.71 -4.41", "Cu -0.01 -1.49 -4.42", "Cu 1.26 0.71 -4.41", "Cu 5.02 -5.82 -4.33", "Cu -2.51 0.00 -2.33", "Cu -1.24 -2.19 -2.27", "Cu -1.27 2.13 -2.27", "Cu 1.22 -2.20 -2.33", "Cu 2.48 -0.01 -2.27", "Cu 1.25 2.13 -2.33", "Cu 3.77 -3.65 -4.35", "Cu 6.28 -3.65 -4.35", "Cu 7.57 -4.40 -2.35", "Cu 2.48 -4.40 -2.36", "Cu 7.54 -1.49 -4.33", "Cu 2.52 -1.48 -4.33", "Cu -5.05 0.01 -2.36", "Cu 2.52 -5.84 -4.35", "Cu 7.54 -5.84 -4.37"]}, "run_times": ["the ground state of a slab in VASP, in PBEsol and then RPBE and then r²SCAN (69 atoms): 2,139 s on 16 vCPUs (AMD EPYC).", "a core hole of a slab in VASP, in PBEsol and then RPBE and then r²SCAN, 5 runs (69 atoms): 1,317 to 3,292 s each on 16 vCPUs (AMD EPYC)."]}